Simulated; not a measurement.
{"formula": "C5H6BrNO4S", "space_group": "P2_1/c", "property": "electric field gradients and quadrupole couplings", "method": {"name": "r²SCAN+rVV10", "program": "dft", "known_error": "In our tests on 74 crystals, 83 quadrupole couplings of various elements lay typically 10% from the measured ones, and within 25% four times in five, though small ones can be far off."}, "notes": ["The gradients are for atoms at rest. Vzz is the tensor's principal value of largest size. A coupling is the size of eQVzz/h, for the isotope's tabulated quadrupole moment Q (Stone, IAEA, INDC(NDS)-0833, 2021). A site's number counts its element's sites in the structure's order.", "Our tests had no ²H, and no ¹⁴N in a molecule. Where water or a CH₃, NH₃ or NH₄ group turns, a measured coupling is an average, and can be far smaller.", "The remaining notes are on the crystal's structure and ground state.", "In a crystal of molecules, the gap in r²SCAN+rVV10 was typically 35 to 45% narrower than by G₀W₀ in our tests."], "caution": "Some of these results are doubtful; see the notes after them.", "values": {"sites": {"C1": {"Vzz_1e21_V_per_m2": 2.79, "asymmetry": 0.56}, "C2": {"Vzz_1e21_V_per_m2": 2.3, "asymmetry": 0.92}, "C3": {"Vzz_1e21_V_per_m2": 1.24, "asymmetry": 0.31}, "C4": {"Vzz_1e21_V_per_m2": 3.67, "asymmetry": 0.63}, "C5": {"Vzz_1e21_V_per_m2": 2.88, "asymmetry": 0.45}, "H1": {"Vzz_1e21_V_per_m2": 2.82, "asymmetry": 0.04, "isotope": "2H", "quadrupole_coupling_size_MHz": 0.195, "highest_NQR_line_MHz": 0.148}, "H2": {"Vzz_1e21_V_per_m2": 2.61, "asymmetry": 0.05, "isotope": "2H", "quadrupole_coupling_size_MHz": 0.18, "highest_NQR_line_MHz": 0.137}, "H3": {"Vzz_1e21_V_per_m2": 2.68, "asymmetry": 0.05, "isotope": "2H", "quadrupole_coupling_size_MHz": 0.185, "highest_NQR_line_MHz": 0.141}, "H4": {"Vzz_1e21_V_per_m2": 2.71, "asymmetry": 0.04, "isotope": "2H", "quadrupole_coupling_size_MHz": 0.187, "highest_NQR_line_MHz": 0.142}, "H5": {"Vzz_1e21_V_per_m2": 2.73, "asymmetry": 0.04, "isotope": "2H", "quadrupole_coupling_size_MHz": 0.189, "highest_NQR_line_MHz": 0.143}, "H6": {"Vzz_1e21_V_per_m2": 2.6, "asymmetry": 0.05, "isotope": "2H", "quadrupole_coupling_size_MHz": 0.18, "highest_NQR_line_MHz": 0.137}, "O1": {"Vzz_1e21_V_per_m2": -21.9, "asymmetry": 0.61, "isotope": "17O", "quadrupole_coupling_size_MHz": 13.6, "highest_NQR_line_MHz": 3.83}, "O2": {"Vzz_1e21_V_per_m2": 12.1, "asymmetry": 0.11, "isotope": "17O", "quadrupole_coupling_size_MHz": 7.49, "highest_NQR_line_MHz": 2.24}, "O3": {"Vzz_1e21_V_per_m2": -22.9, "asymmetry": 0.52, "isotope": "17O", "quadrupole_coupling_size_MHz": 14.2, "highest_NQR_line_MHz": 4.06}, "O4": {"Vzz_1e21_V_per_m2": 12.0, "asymmetry": 0.05, "isotope": "17O", "quadrupole_coupling_size_MHz": 7.41, "highest_NQR_line_MHz": 2.22}, "N": {"Vzz_1e21_V_per_m2": -3.0, "asymmetry": 0.07, "isotope": "14N", "quadrupole_coupling_size_MHz": 1.48, "highest_NQR_line_MHz": 1.14}, "S": {"Vzz_1e21_V_per_m2": -1.35, "asymmetry": 0.37, "isotope": "33S", "quadrupole_coupling_size_MHz": 2.26, "highest_NQR_line_MHz": 1.16}, "Br": {"Vzz_1e21_V_per_m2": 80.0, "asymmetry": 0.07, "Vzz_axis": "towards a neighbouring C", "isotope": "79Br", "quadrupole_coupling_size_MHz": 597, "highest_NQR_line_MHz": 299}}}, "structure": {"cell": {"a": 4.971, "b": 17.816, "c": 9.99, "beta": 114.61}, "sites": [["C", "4e", 0.0188, 0.1, 0.2484], ["C", "4e", 0.0279, 0.2185, 0.3842], ["C", "4e", 0.1467, 0.0281, 0.229], ["C", "4e", 0.1523, 0.1393, 0.3953], ["C", "4e", 0.2059, 0.6376, 0.3528], ["H", "4e", 0.008, 0.0015, 0.1249], ["H", "4e", 0.0419, 0.7323, 0.0288], ["H", "4e", 0.1771, 0.5108, 0.8188], ["H", "4e", 0.1878, 0.2409, 0.8801], ["H", "4e", 0.3666, 0.0385, 0.2324], ["H", "4e", 0.3927, 0.1398, 0.4421], ["O", "4e", 0.1781, 0.5733, 0.0335], ["O", "4e", 0.2529, 0.7152, 0.8774], ["O", "4e", 0.2729, 0.0865, 0.6291], ["O", "4e", 0.4371, 0.2185, 0.2233], ["N", "4e", 0.0764, 0.0953, 0.5069], ["S", "4e", 0.2853, 0.7236, 0.2903], ["Br", "4e", 0.4315, 0.6124, 0.5492]], "relaxed_in": "r²SCAN+rVV10", "starting_structure": "a measured one from the Crystallography Open Database"}, "ground_state": {"method": "r²SCAN+rVV10", "program": "dft", "energy_above_hull_meV_per_atom": 467, "magnetic_order": "none"}, "notes_on_the_results": {"notes": ["Among the atoms of Br, Vzz lies along 2 different directions.", "By Löwdin's projections, Br's p orbital along the axis of Vzz holds 1.14 electrons, and the two across it 1.93 each on average. These counts move charge from anions to cations, so they compare only between sites with like neighbours, and to about 0.03 electron. In our tests such counts followed large changes of a gradient, but not always those of about 10%.", "Where the asymmetry is near 1, Vzz's sign and axis say little.", "The remaining notes are on the crystal's structure and ground state.", "Its volume ends 5% smaller than in the measured structure from which it began. The calculation leaves out thermal and zero-point expansion."]}, "run_times": {"this_property": ["r²SCAN+rVV10 single point with electric field gradients (72 atoms, 56 k-points): 72 s on 16 vCPUs (Intel Xeon).", "r²SCAN+rVV10 single point (72 atoms, 56 k-points): 71 s on 16 vCPUs (Intel Xeon).", "Together these used 38 vCPU-minutes."]}}